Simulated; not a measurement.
{"formula": "ScMgAg4", "space_group": "C2/m", "property": "electric field gradients and quadrupole couplings", "method": {"name": "r²SCAN", "program": "dft", "known_error": "In our tests on 74 crystals, 83 quadrupole couplings of various elements lay typically 10% from the measured ones, and within 25% four times in five, though small ones can be far off."}, "notes": ["The gradients are for atoms at rest. Vzz is the tensor's principal value of largest size. A coupling is the size of eQVzz/h, for the isotope's tabulated quadrupole moment Q (Stone, IAEA, INDC(NDS)-0833, 2021). A site's number counts its element's sites in the structure's order."], "caution": "Some of these results are doubtful; see the notes after them.", "values": {"sites": {"Sc": {"Vzz_1e21_V_per_m2": -1.46, "asymmetry": 1.0, "isotope": "45Sc", "quadrupole_coupling_size_MHz": 7.77, "highest_NQR_line_MHz": 1.49}, "Mg": {"Vzz_1e21_V_per_m2": -0.59, "asymmetry": 0.04, "isotope": "25Mg", "quadrupole_coupling_size_MHz": 2.82, "highest_NQR_line_MHz": 0.846}, "Ag1": {"Vzz_1e21_V_per_m2": -2.67, "asymmetry": 0.73}, "Ag2": {"Vzz_1e21_V_per_m2": -3.55, "asymmetry": 0.28}}}, "structure": {"cell": {"a": 9.594, "b": 3.549, "c": 6.833, "beta": 110.11}, "sites": [["Sc", "2a", 0, 0, 0], ["Mg", "2c", 0, 0, 0.5], ["Ag", "4i", 0.3314, 0, 0.1703], ["Ag", "4i", 0.3363, 0, 0.6629]], "relaxed_in": "r²SCAN", "starting_structure": "a calculated one from the Alexandria database"}, "ground_state": {"method": "r²SCAN", "program": "dft", "energy_above_hull_meV_per_atom": 33, "magnetic_order": "none"}, "notes_on_the_results": {"notes": ["At Mg, Ag1 and Ag2, a coarser mesh of k-points may change the gradient by up to a quarter, or by 0.04 × 10²¹ V/m² where it is small.", "Where the asymmetry is near 1, Vzz's sign and axis say little."]}, "run_times": {"this_property": ["r²SCAN single point with electric field gradients, 2 runs (6 atoms): 26 s (1,728 k-points) and 74 s (3,840 k-points) on 16 vCPUs (Intel Xeon)."]}}